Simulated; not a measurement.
{"formula": "SrMgAu4Al2", "space_group": "R-3m", "property": "optical response and colour of a metal", "method": {"name": "r²SCAN", "program": "dft", "known_error": "In our tests on 21 metals, its reflectance near 633 nm missed the measured one by 4 percentage points in the median, but by 19 to 28 in copper, TiN and AuAl₂, and in an earlier test by 38 in VN."}, "notes": ["The spectrum is that of independent particles, without local fields or spin–orbit coupling. The free electrons' damping isn't calculated, but taken as 0.1 eV. The transitions between bands are smeared by 0.1 eV, and their lifetimes, which would smooth peaks and dips, are left out.", "A reflectance is a flat surface's at normal incidence, and the colour is that of its mirror reflection in daylight. They and ε are means over polarisations. The film is free-standing and has that mean ε, and the sunlight is AM1.5G. The sphere is far smaller than the wavelength, and a value for a range is a mean over photon energy.", "r²SCAN puts the filled d bands of Au too high, so any transitions from them begin too low, in a true metal by some tenths of an eV.", "The lowest plasmon is taken as the first energy at which ε₁ rises through zero with an ε₂ under 2, or under 5 if that zero is sharp. The strongest peak of energy loss can lie far higher. Over 8 eV ε₁ often grazes zero, so the plasmon can be many eV wide, and another zero could have counted. Its energy hasn't been tested against measurement."], "values": {"unscreened_plasma_energy_of_free_electrons_eV": 5.8, "least_unscreened_plasma_energy_over_polarisations_eV": 3.56, "polarisation_of_plasmon_and_onset": "across c", "lowest_plasmon_eV": 11.2, "interband_onset_eV": null, "reflectance_percent": {"450 nm": 64, "550 nm": 69, "633 nm": 77, "650 nm": 77}, "permittivity_at_633_nm": {"ε1": -14, "ε2": 15}, "interband_ε2": {"0.5 eV": 86, "0.75 eV": 64, "1 eV": 39, "1.25 eV": 27, "1.5 eV": 20, "2 eV": 14, "3 eV": 7.8, "5 eV": 4.1}, "plasmonic_quality_−ε1/ε2_at_633_nm": 0.95, "colour_CIELAB": {"L*": 87, "a*": 4, "b*": 5, "C*": 6}, "sunlight_absorbed_by_an_opaque_piece_percent": 26, "daylight_through_a_10_nm_film_percent": 28, "width_of_hyperbolic_range_eV": 0.0, "absorption_of_a_small_sphere_in_water_um2_per_um3": {"400 to 700 nm": 18, "700 to 1350 nm": 2.5}, "mean_interband_ε2_from_800_to_2500_nm": 45}, "structure": {"cell": {"a": 4.453, "c": 28.079}, "sites": [["Sr", "3a", 0, 0, 0], ["Mg", "3b", 0, 0, 0.5], ["Au", "6c", 0, 0, 0.134], ["Au", "6c", 0, 0, 0.4044], ["Al", "6c", 0, 0, 0.237]], "relaxed_in": "r²SCAN", "starting_structure": "a calculated one from the Alexandria database"}, "ground_state": {"method": "r²SCAN", "program": "dft", "energy_above_hull_meV_per_atom": 106, "magnetic_order": "none"}, "notes_on_the_results": {"notes": ["The free electrons' plasma energy is 5.80 eV (6.6 across c and 3.6 along c). The plasmon is given for light polarised across c, where the crystal conducts best. That polarisation's ε₁ first rises through zero at 7.77 eV, but with an ε₂ of 2.4 that is too damped to count as a plasmon. With such a loss a zero counts only if its width is under a fifth of its energy, and this one's width is 6.22 eV. The lowest zero that is sharp, or has little loss, is the plasmon at 11.20 eV.", "Up to 8 eV, the mean ε₂ of the transitions between bands has a local peak of 4.3 at 5.3 eV. For light polarised across c, the ε₂ of the transitions between bands is already over 1 at 0.3 eV, the lowest energy that is looked at, so no onset is given. A clear window, in which it stays under 1 just above the plasmon, is looked for only where the plasmon lies under 5 eV.", "At 633 nm, by axis, ε is −17 + 7.9i across c and −8.5 + 29i along c. Depending on the polarisation, it reflects 83% across c and 65% along c, a contrast of 18 points.", "Between 0.5 and 5 eV, a small sphere of it in water absorbs with its most prominent peak at 4.21 eV, where its cross-section for each volume is 140 μm² per μm³ and ε is −2.6 + 2.9i for the polarisation that absorbs most. The sphere's plasmon needs ε₁ near −3.5 and a small ε₂.", "From 0.91 eV to 1.74 eV, ε₁ is negative for one polarisation and positive for another, and that is the widest of several such stretches. But to count as hyperbolic it has to be larger in size than ε₂ in both, and no such range is 0.05 eV wide. Within that stretch it comes nearest at 1.08 eV, where ε is −63 + 41i across c and 12 + 31i along c."]}, "run_times": {"this_property": ["r²SCAN single point with independent-particle optics (8 atoms, 400 k-points, 105 bands, k·p interpolation between the k-points): 76 s on 4 vCPUs (Intel Xeon)."]}}